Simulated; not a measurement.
{"formula": "BaCo2(P2O7)2", "space_group": "P-1", "property": "vacancy", "of": {"defect": "P vacancy", "charge": 0}, "method": {"name": "r²SCAN+U (U = 2.3 eV on Co) supercell, relaxed in a fixed cell", "program": "dft", "known_error": ""}, "notes": ["Only the neutral defect was calculated, though in a crystal with a gap a charged one may cost less.", "An element's sites are numbered in the order in which the structure lists them.", "The remaining notes are on the crystal's structure and ground state.", "In our tests on oxides, the gap in r²SCAN with a U missed measured ones by 0.5 eV on average, and was about as often too wide as too narrow.", "r²SCAN+U can choose the wrong magnetic order, or give one to a crystal that really has none."], "caution": "Some of these results are doubtful; see the notes after them.", "values": {"formation_energy_with_its_atom_put_in_its_element_eV": null, "element_as": null, "change_of_net_moment_muB": null}, "structure": {"cell": {"a": 6.124, "b": 6.25, "c": 7.849, "alpha": 96.1, "beta": 102.14, "gamma": 105.28}, "sites": [["Ba", "1a", 0, 0, 0], ["Co", "2i", 0.379, 0.6907, 0.2278], ["P", "2i", 0.1824, 0.4655, 0.8083], ["P", "2i", 0.4841, 0.2468, 0.3349], ["O", "2i", 0.0659, 0.6843, 0.2652], ["O", "2i", 0.2141, 0.6436, 0.9671], ["O", "2i", 0.2565, 0.5991, 0.6564], ["O", "2i", 0.3113, 0.3624, 0.2421], ["O", "2i", 0.3369, 0.3107, 0.8478], ["O", "2i", 0.4361, 0.0222, 0.2176], ["O", "2i", 0.475, 0.232, 0.5234]], "relaxed_in": "r²SCAN+U (U = 2.3 eV on Co)", "starting_structure": "a guess, made by putting other elements into another crystal's structure, and relaxing or resizing it with learned potentials"}, "ground_state": {"method": "r²SCAN+U", "program": "dft", "energy_above_hull_meV_per_atom": 13, "magnetic_order": "antiferromagnetic", "kind_of_order_is_decided_in_this_method": false}, "notes_on_the_results": {"notes": ["Those differ slightly, which adds to the error of any difference between the runs, and can by itself fail a check.", "Its energy isn't settled. It changes how the orbitals are filled over 5.0 Å away, so the supercell has left the crystal's state. In a supercell of 126 atoms that repeats every 12.2 Å, the calculation gave 10.71 eV for the vacancy on P1, against black P (space group Cmce; measured enthalpies usually start from red P or else from white P, which lies higher). The cell's net moment changed by 1.00 μB. A lone vacancy's energy in this crystal may be very different, so nothing here counts as a value. A learned potential (PET-OMat) gave DFT its first guess. 20 further starting structures for DFT had a new bond or two between the vacancy's anions, or one anion moved into the empty site. One of the first kind gave the lowest form."]}, "run_times": {"this_property": ["The learned potential PET-OMat, relaxations of a supercell with a vacancy (125 atoms, 2 defect positions): 3.5 min on 16 vCPUs (Intel Xeon).", "r²SCAN+U relaxation in a fixed cell, 26 runs (8 k-points, spin-polarised): from 4.9 min (126 atoms, 7 steps) to 39 min (125 atoms, 28 steps) on 16 vCPUs (AMD EPYC), summing to 7.3 h.", "r²SCAN+U single point, 5 runs (spin-polarised): from 30 s (42 atoms, 24 k-points) to 4.3 min (125 atoms, 8 k-points) on 16 vCPUs (AMD EPYC), summing to 12 min.", "r²SCAN+U single point (125 atoms, 8 k-points, spin-polarised): 32 min on 16 vCPUs (AMD EPYC).", "Together these used 130 vCPU-hours.", "Its runs, timed or not, include those on the perfect crystal, but not any shared ones behind its element's energy."]}}